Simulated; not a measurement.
{"formula": "Na2TlOsBr8", "space_group": "P2/m", "property": "electric field gradients and quadrupole couplings", "method": {"name": "r²SCAN+rVV10", "program": "dft", "known_error": "These runs use the DFT code's usual PAW data, as the ground state did."}, "notes": ["The gradients are for atoms at rest. Vzz is the tensor's principal value of largest size. A coupling is the size of eQVzz/h, for the isotope's tabulated quadrupole moment Q (Stone, IAEA, INDC(NDS)-0833, 2021). A site's number counts its element's sites in the structure's order.", "Spin–orbit coupling is left out, which can move the gradients at and beside Tl and Os. In our tests it moved some heavy elements' by next to nothing, and Bi's in Bi₂Se₃ by over half.", "We haven't compared a gradient at Tl and Os with measurement, so the known error doesn't cover it.", "The gradients are those of the magnetic state, whose order, uneven filling of the orbitals or slight distortion can give a site a gradient or an asymmetry that the structure's symmetry forbids. Where it makes a site's atoms differ, the largest is given. An NQR line leaves out the hyperfine field of that order, which would split it.", "The gradient at Os depends on how its open d shell is filled, which spin–orbit coupling, left out here, can change. In our tests on four salts of Fe with nearly degenerate d orbitals, the splittings were mostly 1.6 to 3 times too large.", "The remaining notes are on the crystal's structure and ground state.", "Without a U, the gap in r²SCAN+rVV10 of a compound with moments on an open d shell can be several times too narrow.", "The magnetic orders were compared without spin–orbit coupling, which is strong on Os, and can change which is lowest.", "r²SCAN+rVV10 can choose the wrong magnetic order, or give one to a crystal that really has none."], "caution": "Some of these results are doubtful; see the notes after them.", "structure": {"cell": {"a": 6.01, "b": 8.152, "c": 7.005, "beta": 92.14}, "sites": [["Na", "2i", 0, 0.2457, 0], ["Tl", "1c", 0, 0, 0.5], ["Os", "1f", 0, 0.5, 0.5], ["Br", "2m", 0.2754, 0, 0.1864], ["Br", "2n", 0.2369, 0.5, 0.2126], ["Br", "4o", 0.2422, 0.2808, 0.6462]], "relaxed_in": "r²SCAN+rVV10", "starting_structure": "a calculated one from the Alexandria database"}, "values": {"sites": {"Na": {"Vzz_1e21_V_per_m2": 0.53, "asymmetry": 0.36, "isotope": "23Na", "quadrupole_coupling_size_MHz": 1.34, "highest_NQR_line_MHz": 0.683}, "Tl": {"Vzz_1e21_V_per_m2": 20.3, "asymmetry": 0.55}, "Os": {"Vzz_1e21_V_per_m2": 29.8, "asymmetry": 0.76, "Vzz_axis": "at 46° to its shortest bond (to Br)", "isotope": "189Os", "quadrupole_coupling_size_MHz": 619, "highest_NQR_line_MHz": 338}, "Br1": {"Vzz_1e21_V_per_m2": 27.6, "asymmetry": 0.18, "isotope": "79Br", "quadrupole_coupling_size_MHz": 206, "highest_NQR_line_MHz": 104}, "Br2": {"Vzz_1e21_V_per_m2": 35.5, "asymmetry": 0.38, "isotope": "79Br", "quadrupole_coupling_size_MHz": 265, "highest_NQR_line_MHz": 136}, "Br3": {"Vzz_1e21_V_per_m2": -29.7, "asymmetry": 0.87, "isotope": "79Br", "quadrupole_coupling_size_MHz": 222, "highest_NQR_line_MHz": 124}}}, "ground_state": {"method": "r²SCAN+rVV10", "program": "dft", "energy_above_hull_meV_per_atom": 48, "magnetic_order": "antiferromagnetic"}, "notes_on_the_results": {"notes": ["By Löwdin's projections in the DFT code, Os's d orbitals hold 6.70 electrons, and dxy + dx²−y² − (dxz + dyz)/2 − dz² is +0.40, with z along the axis of Vzz. These counts move charge from anions to cations, so they compare only between sites with like neighbours, and to about 0.03 electron. A positive imbalance makes Vzz more positive, but uneven p orbitals, which aren't counted, often outweigh it.", "Where the asymmetry is near 1, Vzz's sign and axis say little."]}, "run_times": {"this_property": ["r²SCAN+rVV10 single point with electric field gradients (24 atoms, 60 k-points, spin-polarised): 35 s on 16 vCPUs (Intel Xeon).", "r²SCAN+rVV10 single point (24 atoms, 60 k-points, spin-polarised): 91 s on 16 vCPUs (Intel Xeon).", "Together these used 34 vCPU-minutes."]}}